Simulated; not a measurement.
{"formula": "ZnAl2Se4", "space_group": "Fd-3m", "property": "electric field gradients and quadrupole couplings", "method": {"name": "r²SCAN", "program": "dft", "known_error": "In our tests on 74 crystals, 83 quadrupole couplings of various elements lay typically 10% from the measured ones, and within 25% four times in five, though small ones can be far off."}, "notes": ["The gradients are for atoms at rest. Vzz is the tensor's principal value of largest size. A coupling is the size of eQVzz/h, for the isotope's tabulated quadrupole moment Q (Stone, IAEA, INDC(NDS)-0833, 2021).", "The remaining notes are on the crystal's structure and ground state.", "A real form can lie above another if it is made at high pressure or temperature. DFT can also misrank two forms, as r²SCAN puts rutile above anatase, and hcp Co above bcc.", "The gap in r²SCAN is typically 20 to 30% too narrow, by our tests."], "caution": "The crystal's structure or ground state is in some doubt; see the notes after the results.", "values": {"sites": {"Zn": {"Vzz_1e21_V_per_m2": 0.0}, "Al": {"Vzz_1e21_V_per_m2": -0.17, "asymmetry": 0.0, "Vzz_axis": "along ⟨111⟩", "isotope": "27Al", "quadrupole_coupling_size_MHz": 0.601, "highest_NQR_line_MHz": 0.18}, "Se": {"Vzz_1e21_V_per_m2": 6.24, "asymmetry": 0.0}}}, "structure": {"origin_choice": 2, "cell": {"a": 10.592}, "sites": [["Zn", "8a", 0.125, 0.125, 0.125], ["Al", "16d", 0.5, 0.5, 0.5], ["Se", "32e", 0.259, 0.259, 0.259]], "relaxed_in": "r²SCAN", "starting_structure": "a calculated one from the Materials Project"}, "ground_state": {"method": "r²SCAN", "program": "dft", "energy_above_hull_meV_per_atom": 42, "magnetic_order": "none"}, "notes_on_the_results": {"notes": ["Among the atoms of Al, Vzz lies along 4 different directions.", "By Löwdin's projections, Al's p orbital along the axis of Vzz holds 0.57 electrons, and the two across it 0.59 each on average. These counts move charge from anions to cations, so they compare only between sites with like neighbours, and to about 0.03 electron. In our tests an imbalance of under 0.2 electron followed the gradient poorly.", "The remaining notes are on the crystal's structure and ground state.", "The crystal lies 42 meV per atom above another structure of this formula, a measured one (COD 1537366) in space group I-4."]}, "run_times": {"this_property": ["r²SCAN single point with electric field gradients (14 atoms, 5×5×5 k-mesh): 6 s on 4 vCPUs (AMD EPYC).", "r²SCAN single point (14 atoms, 5×5×5 k-mesh): 8 s on 4 vCPUs (AMD EPYC).", "Together these used 56 vCPU-seconds."]}}